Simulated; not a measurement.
{"formula": "RuRh2Pt9", "space_group": "P4/mmm", "property": "magnetocrystalline anisotropy and orbital moments", "method": {"name": "r²SCAN with spin–orbit coupling, in the projected form, by second variation, summed by tetrahedra", "program": "dft", "known_error": "On 20 ferromagnetic metals in our tests, given their measured structures and orders, it had the measured easy direction for 16 and the anisotropy constant within a factor of two for 10, but another order can reverse its sign. r²SCAN has no unique form for spins that can tilt. On 60 random magnets with small cells, in the DFT code but with smearing, older PAW data and coarser k-meshes, the spin–orbit part in its multicollinear form, which we trust less, differed from the projected form's by a median of 21%, and had the other sign for 6. In the projected form, second variation came within 10% of self-consistent runs for 56 of the 58 of those that had both."}, "notes": ["In the calculated order, spins are opposed in half of the Ru–Ru pairs at 3.91 Å and in all at 5.54 Å. The real crystal's pattern can be another.", "With so heavy an element, second variation can be a third off a self-consistent result.", "The anisotropy is for 0 K, and includes the dipolar energy. We haven't tested the orbital moments against measurements.", "An element's sites are numbered as they come in the structure.", "The remaining notes are on the crystal's structure and ground state.", "The magnetic orders were compared without spin–orbit coupling, which is strong on Ru, and can change which is lowest.", "r²SCAN can give a metal moments that are too large, or that the real one lacks, and can choose the wrong order."], "structure": {"cell": {"a": 3.914, "c": 11.71}, "sites": [["Ru", "1a", 0, 0, 0], ["Rh", "2g", 0, 0, 0.3345], ["Pt", "1c", 0.5, 0.5, 0], ["Pt", "2e", 0, 0.5, 0.5], ["Pt", "2h", 0.5, 0.5, 0.3328], ["Pt", "4i", 0, 0.5, 0.1656]], "relaxed_in": "r²SCAN", "starting_structure": "a calculated one from the Alexandria database"}, "values": {"anisotropy_constant_MJ_per_m3": 0.87, "anisotropy_energy_meV_per_magnetic_atom": 0.98, "easy_axis": "a", "hard_axis": "b", "direction_is_clear_of_the_k_point_error": true, "orbital_moments_μB": {"spins along a": {"Ru": 0.107, "Rh": 0.017, "Pt4": -0.002}, "spins along c": {"Ru": 0.113, "Rh": 0.016, "Pt4": -0.005}}}, "ground_state": {"method": "r²SCAN", "program": "dft", "energy_above_hull_meV_per_atom": 24, "magnetic_order": "antiferromagnetic"}, "notes_on_the_results": {"notes": ["Spin–orbit coupling is added to the collinear state by second variation. In r²SCAN the spin moments within atomic spheres are Ru ±1.74; Rh ±0.45; Pt4 ±0.07 and 0.00 μB. The magnetic atoms are taken to be those of Ru.", "The easiest direction is a. Spins along c cost 0.98 meV per magnetic atom more, and along b, the hardest, 5.55. The barrier between the first two is K = 0.87 MJ/m³, to within about 0.20 from the k-points and how they are summed. The order has less symmetry than the crystal, and this is for the domain whose spins are reversed by the shortest step along b and kept by that along a.", "In meV per magnetic atom, the energy along c less that along a is made of +0.53 from spin–orbit coupling in second variation with smearing, +0.45 from removing the smearing and +0.00 from the dipolar fields between the atoms (without a sample's shape). Half the change in each element's spin–orbit energy is Ru +0.04, Rh −0.62, Pt +1.12. That splits what two elements cause together equally between them, and would add up to the first part if second order were exact. The shares leave out what removing the smearing adds, so they are at best a rough guide to which element causes the anisotropy.", "Orbital moments are means over a site's atoms, projected on orthogonalised (Löwdin) atomic orbitals, in second variation, and positive where parallel to the atom's spin.", "The dipolar part is summed over the spin density of the run without spin–orbit coupling. It leaves out each atom's field on itself, taking an atom to be all the points that lie nearest to it.", "In its projected form, r²SCAN sees the spin density only along the direction that is being tested, so a tilt of the spins away from that direction has no exchange field.", "The finest k-mesh has 4,860 points. The directions' energies are summed on it by tetrahedra, which have no smearing but converge more slowly with the k-mesh. The density, the spin and orbital moments and the elements' shares have a Gaussian smearing of 0.1 eV. The PAW data and the cutoff, of 627 eV, are the defaults of the DFT code."]}, "run_times": {"this_property": ["r²SCAN single point (24 atoms, 180 k-points, spin-polarised): 3.0 min on 16 vCPUs (Intel Xeon).", "NumPy and SciPy, dipolar sum over the spin density: 22 s on 16 vCPUs (Intel Xeon).", "r²SCAN single point with force-theorem magnetic anisotropy, continued from the converged state, 2 runs (24 atoms, 180 k-points, spin-polarised): 23 min (1,440-point k-mesh for the non-self-consistent bands) and 44 min (4,860-point k-mesh for the non-self-consistent bands) on 16 vCPUs (Intel Xeon).", "Together these used 19 vCPU-hours."]}}